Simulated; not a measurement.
{"formula": "Nb5Mo4Rh", "space_group": "P4/mmm", "property": "electric field gradients and quadrupole couplings", "method": {"name": "r²SCAN", "program": "dft", "known_error": "In our tests on 74 crystals, 83 quadrupole couplings of various elements lay typically 10% from the measured ones, and within 25% four times in five, though small ones can be far off."}, "caution": "Some of these results are doubtful; see the notes after them.", "structure": {"cell": {"a": 3.219, "c": 15.997}, "sites": [["Nb", "1a", 0, 0, 0], ["Nb", "2g", 0, 0, 0.2017], ["Nb", "2g", 0, 0, 0.399], ["Mo", "2h", 0.5, 0.5, 0.1003], ["Mo", "2h", 0.5, 0.5, 0.3033], ["Rh", "1d", 0.5, 0.5, 0.5]], "relaxed_in": "r²SCAN", "starting_structure": "a calculated one from the Alexandria database"}, "values": {"sites": null}, "ground_state": {"method": "r²SCAN", "program": "dft", "energy_above_hull_meV_per_atom": 28, "magnetic_order": "none"}, "notes_on_the_results": {"notes": ["The gradients are for atoms at rest. Vzz is the tensor's principal value of largest size, in 10²¹ V/m², and η its asymmetry. C_Q is the size of eQVzz/h, for ⁹³Nb, which has spin 9/2 and Q = −320 mb (Stone, IAEA, INDC(NDS)-0833, 2021). A site's number counts its element's sites in the structure's order. None is given as a value, since a gradient at Nb didn't settle.", "The gradient at Nb1 didn't settle, since its Vzz of about +0.24 changes by 0.22 on a coarser mesh of k-points.", "At Nb2, Vzz = −0.70 along c and η = 0, so ⁹³Nb has C_Q = 5.42 MHz and its highest NQR line at 0.904 MHz. A coarser mesh of k-points changes it by 22%.", "At Nb3, Vzz = +1.72 along c and η = 0, so ⁹³Nb has C_Q = 13.3 MHz and its highest NQR line at 2.22 MHz.", "By Löwdin's projections, Nb2's d orbitals hold 4.25 electrons, and dxy + dx²−y² − (dxz + dyz)/2 − dz² is +0.01, with z along the axis of Vzz; Nb3's d orbitals hold 4.17 electrons, and dxy + dx²−y² − (dxz + dyz)/2 − dz² is +0.04, with z along the axis of Vzz. These counts move charge from anions to cations, so they compare only between sites with like neighbours, and to about 0.03 electron. A positive imbalance makes Vzz more positive, but uneven p orbitals, which aren't counted, often outweigh it.", "Vzz at other sites: Mo1 +0.07, Mo2 +3.40, Rh −8.62. Vzz at Mo1 is unsure, since it changes much with the k-points.", "At another element's site that isn't called unsure, a coarser mesh of k-points may change the gradient by up to a quarter, or by 0.04 × 10²¹ V/m² where it is small."]}, "run_times": {"this_property": ["r²SCAN single point with electric field gradients, 2 runs (10 atoms): 8 s (2,400 k-points) and 14 s (1,176 k-points) on 16 vCPUs.", "r²SCAN single point (10 atoms, 512 k-points): 39 s on 4 vCPUs (Intel Xeon).", "Together these used 8.5 vCPU-minutes."]}}